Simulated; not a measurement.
{"formula": "KMgAlH6", "space_group": "P312", "property": "band gap", "method": {"name": "HSE06, without phonons or spin–orbit coupling, but for the values that name the coupling", "program": "dft", "known_error": "In our tests on crystals other than halides to which it gave 4 to 6 eV, HSE06 missed 14 measured band gaps by 0.4 eV on average, nearly always too narrow, and 28 edges of absorption by as much, either way."}, "notes": ["HSE06's band edges were sought on its k-mesh, at points where the ground state's bands lie at or near their edges, and where its own levels pointed to a narrower gap. So a place that symmetry doesn't fix is usually taken from those bands, and is only rough.", "Coordinates of k are in the reciprocal axes of the conventional cell."], "values": {"band_gap_eV": 4.18, "gap_type": "indirect, but nearly direct", "valence_top_at": "near k = (0, 0, 0.08)", "conduction_bottom_at": "Γ", "least_direct_gap_eV": 4.19, "least_direct_gap_at": "Γ", "band_gap_with_spin_orbit_eV": 4.17}, "structure": {"cell": {"a": 4.906, "c": 5.655}, "sites": [["K", "1a", 0, 0, 0], ["Mg", "1d", "1/3", "2/3", 0.5], ["Al", "1f", "2/3", "1/3", 0.5], ["H", "6l", 0.3902, 0.0282, 0.6775]], "relaxed_in": "r²SCAN", "starting_structure": "a calculated one from the Alexandria database"}, "ground_state": {"method": "r²SCAN", "program": "dft", "energy_above_hull_meV_per_atom": 17, "band_gap_eV": 3.58, "magnetic_order": "none"}, "notes_on_the_results": {"notes": ["At their nearest, the two edges' k-points lie 0.09 Å⁻¹ apart.", "The gap with spin–orbit coupling is HSE06's, less the 0.01 eV that the coupling takes from the gap in r²SCAN on this structure."]}, "run_times": {"this_property": ["HSE06 single point with band energies (9 atoms, 4×4×4 k-mesh, bands at 2 k-points): 14 s on 16 vCPUs (Intel Xeon).", "r²SCAN+SOC single point with band energies (9 atoms, 81 k-points, with a search for the band edges over many further k-points): 12 s on 16 vCPUs (Intel Xeon).", "Together these used 6.9 vCPU-minutes.", "Of these, the runs added for a study of the band edges with spin–orbit coupling (methods run: r²SCAN+SOC) used 3.2 vCPU-minutes.", "A calculation may also rest on runs that weren't added for it."]}}